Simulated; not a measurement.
{"formula": "Sr3SnSe4", "space_group": "P4/mmm", "property": "band gap under pressure", "method": {"name": "r²SCAN+rVV10, from cells of slightly less and more volume with the shape and atoms relaxed, at 0 K", "program": "dft", "known_error": "In our tests of r²SCAN on nine mostly stiff crystals without moments, the gap's dE/d ln V was on average 1.0 eV from the measured one and its dE/dP 7 meV per GPa, though a soft crystal's error per GPa can be many times that."}, "notes": ["The slopes leave out spin–orbit coupling, which can change them."], "caution": "The crystal's structure or ground state is in some doubt; see the notes after the results.", "structure": {"cell": {"a": 4.371, "c": 12.399}, "sites": [["Sr", "1a", 0, 0, 0], ["Sr", "2h", 0.5, 0.5, 0.2531], ["Sn", "1b", 0, 0, 0.5], ["Se", "1c", 0.5, 0.5, 0], ["Se", "1d", 0.5, 0.5, 0.5], ["Se", "2g", 0, 0, 0.2532]], "relaxed_in": "r²SCAN+rVV10", "starting_structure": "a calculated one, made by putting other elements into a structure from the Materials Project or the Crystallography Open Database and relaxing it with the learned potential PET-OMat"}, "values": {"gap_slope_with_pressure_meV_per_GPa": -49.8, "gap_slope_with_log_volume_eV": 2.42, "least_direct_gap_slope_with_log_volume_eV": 2.37, "hydrostatic_bulk_modulus_GPa": 48.6}, "ground_state": {"method": "r²SCAN+rVV10", "program": "dft", "energy_above_hull_meV_per_atom": 23, "band_gap_eV": 0.77, "band_gap_with_spin_orbit_eV": 0.72, "magnetic_order": "none"}, "notes_on_the_results": {"notes": ["With 2% less and more volume (steps of 0.02 in ln V), and the shape and atoms relaxed, the pressure changes by +1.01 and −0.93 GPa, which is a bulk modulus of 48.6 GPa. Each 1% of volume changes a by 0.33% and c by 0.34%.", "The r²SCAN+rVV10 gap changes by −50 meV when squeezed and by +47 meV when stretched, so dE/d ln V is 2.42 eV and dE/dP is −49.8 meV per GPa.", "The least direct gap changes by −49 meV when squeezed and by +46 meV when stretched, so its dE/d ln V is 2.37 eV and its dE/dP is −48.8 meV per GPa.", "The remaining notes are on the crystal's structure and ground state.", "At its size, the gap in r²SCAN+rVV10 is typically 20 to 40% too narrow, by our tests, and can be under half the real one."]}, "run_times": {"this_property": ["r²SCAN+rVV10 relaxation in a fixed cell, 5 runs (8 atoms, 144 k-points): from 8 s (1 step) to 10 s (3 steps) on 16 vCPUs (AMD EPYC), summing to 44 s.", "r²SCAN+rVV10 single point with band energies, 3 runs (8 atoms, 100 k-points, bands at 30 k-points): 11 to 14 s each on 4 vCPUs (AMD EPYC), summing to 37 s.", "Together these used 14 vCPU-minutes."]}}